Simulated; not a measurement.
{"formula": "SrAg2SiSe2S2", "space_group": "C2", "property": "relaxed structure and formation energy", "method": {"name": "r²SCAN", "program": "dft", "known_error": "On compounds other than oxides and halides in our tests, it missed measured formation enthalpies by 0.06 eV per atom and volumes by 1.6% on average. Its competing phases and elements may have used one too. Put on one zero, their energies agreed within 0.13 meV per atom in nine of ten, but about one magnetic run in fifty ended in another state."}, "notes": ["A learned potential took the relaxation's first steps, and DFT finished it. No distortion of lower symmetry was looked for, except any that an order of spins or orbitals brings, so the crystal may be unstable against one.", "The hull is built from a list of measured and predicted phases of these elements, in the same method. Most of those were relaxed by a learned potential and then loosely by DFT, which in a few left the potential's cell as it was.", "In our tests the cohesive energies of 22 transition metals missed by 0.4 eV per atom on average, and a compound carries its elements' errors in proportion.", "Our list of phases has no other structure of this formula, so none was compared.", "r²SCAN puts Cu's and Ag's filled d levels too high, so such a compound's gap is typically 0.6 to 1.1 eV too narrow, and can close."], "values": {"formation_energy_eV_per_atom": -0.943, "energy_above_hull_meV_per_atom": 22, "cohesive_energy_eV_per_atom": 3.84, "band_gap_eV": 0.83, "gap_is_direct": false, "least_direct_gap_eV": 1.27, "density_g_per_cm3": 4.87, "volume_Å3_per_atom": 23.57, "magnetic_order": "none", "dimensions_of_bonding": 3, "is_polar": true, "nearest_neighbours_Å": {"Si–S": 2.13, "Si–Se": 2.28, "Ag–S": 2.5, "Sr–Se": 3.21}, "neighbours": {"Ag": "2 S at 2.50 and 2.72 Å, 2 Se at 2.61 and 2.85 Å and 1 Ag at 3.06 Å [AgS₂Se₂, with angles of 91 to 167°]", "Sr": "4 Se (2 at 3.21 and 2 at 3.32 Å) and 4 S (2 at 3.22 and 2 at 3.36 Å) [SrSe₄S₄ triangular dodecahedron]", "Si": "2 S at 2.13 Å and 2 Se at 2.28 Å [SiS₂Se₂ tetrahedron, angles 105 to 111°]", "Se": "1 Si at 2.28 Å, 2 Ag at 2.61 and 2.85 Å and 2 Sr at 3.21 and 3.32 Å", "S": "1 Si at 2.13 Å, 2 Ag at 2.50 and 2.72 Å and 2 Sr at 3.22 and 3.36 Å"}, "shortest_distances_of_other_pairs_Å": {"Ag–Si": 3.67, "Ag–Sr": 3.82, "Sr–Si": 3.89}, "lowest_mixture_of_other_formulas": [{"formula": "Ag8SiSe6", "space_group": "Pmn2_1", "share_of_atoms": 0.469, "formation_energy_eV_per_atom": -0.249, "structure_is_from": "Alexandria"}, {"formula": "Sr2SiSe2S2", "space_group": "P2_1/m", "share_of_atoms": 0.219, "formation_energy_eV_per_atom": -1.73, "structure_is_by_analogy": true}, {"formula": "SrSi2S5", "space_group": "I-42d", "share_of_atoms": 0.167, "formation_energy_eV_per_atom": -1.229, "structure_is_from": "our own calculations"}, {"formula": "Sr2SiS4", "space_group": "P2_1/m", "share_of_atoms": 0.146, "formation_energy_eV_per_atom": -1.819, "structure_is_from": "the Materials Project"}], "energy_above_that_mixture_meV_per_atom": 22}, "structure": {"cell": {"a": 10.327, "b": 7.018, "c": 6.907, "beta": 131.11}, "sites": [["Ag", "4c", 0.1957, 0, 0.2095], ["Sr", "2a", 0, 0.4991, 0], ["Si", "2b", 0, 0.0152, 0.5], ["Se", "4c", 0.1589, 0.8165, 0.8476], ["S", "4c", 0.1607, 0.188, 0.4808]], "relaxed_in": "r²SCAN", "before_relaxation": {"source": "a calculated one from the Open Quantum Materials Database", "space_group": "C2", "cell": {"a": 10.377, "b": 7.117, "c": 6.928, "beta": 130.97}, "sites": [["Ag", "4c", 0.1951, 0, 0.2096], ["Sr", "2a", 0, 0.5033, 0], ["Si", "2b", 0, 0.0138, 0.5], ["Se", "4c", 0.1609, 0.8168, 0.8503], ["S", "4c", 0.1623, 0.1847, 0.4835]]}}, "notes_on_the_results": {"notes": ["Through its 2 Se and 2 S, Ag shares edges with 4 Sr, and corners with 4 Ag (Ag–S/Se–Ag 138 to 139°) and 4 Si. Through its 4 Se and 4 S, Sr shares edges with 8 Ag and 2 Si, and corners with 8 Sr and 4 Si. Through its 2 Se and 2 S, Si shares edges with 2 Sr, and corners with 8 Ag and 4 Sr.", "The formation energy is relative to fcc Ag, fcc Sr (ferromagnetic in r²SCAN, unlike the real metal; the moments lower that metal by about 8 meV per Sr atom), diamond Si, trigonal Se and orthorhombic S₈.", "No moments survive from a start with parallel spins.", "The band gap is indirect, from the zone-boundary point k = (1, 0, 0) to Γ. The least direct gap lies at the zone-boundary point k = (1, 0, 0). Here k is in the reciprocal axes of the conventional cell."]}, "run_times": {"relaxation_and_ground_state": ["The learned potential PET-MAD, first guess at the structure, which DFT may not use (8 atoms): 13 s on 4 vCPUs (Intel Xeon).", "r²SCAN single point, 2 runs (8 atoms): 14 s (60 k-points, spin-polarised) and 22 s (6×6×6 k-mesh) on 4 vCPUs (AMD EPYC).", "r²SCAN relaxation (8 atoms, 60 k-points, 6 steps): 17 s on 4 vCPUs (AMD EPYC).", "r²SCAN single point with band energies (8 atoms, 5×5×5 k-mesh, bands at 187 k-points): 21 s on 16 vCPUs (AMD EPYC).", "r²SCAN single point with band energies (8 atoms, 5×5×5 k-mesh, bands at 10 k-points): 18 s on 4 vCPUs (AMD EPYC).", "Together these used 11 vCPU-minutes."]}}